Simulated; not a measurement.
{"series": "A free film of a compound in the phase wurtzite (P6₃mc) with (10-10) faces, 6 layers of cations thick, in a 2×1 cell, at its crystal's own lattice, with 3 × (H2O taken up) on each face of the cell", "what_changes": "the compound", "about": "These values are gathered from the members' own records, and the series may have further members that aren't given here. A pair of members is compared in the methods that have both. The methods disagree on it if two put it in opposite orders, each by more than any stated margin, and it's otherwise too close to tell if one is within that margin. Signs are counted likewise. A percentage is null where the mean size is within the margin. Agreement between methods doesn't show that they're right.", "quantities": [{"quantity": "the mean surface energy of its two faces, against free H2O at 0 K, in J/m²", "methods_and_checks": ["Single points, in VASP unless another code is named, on r²SCAN+rVV10 structures that the learned potential PET-MAD searched, at 0 K with static nuclei. One-shot HSE06 is HSE06's energy and levels on r²SCAN+rVV10's orbitals, without self-consistency. r²SCAN+rVV10's adsorption energies of water, with no vibrations, against 10 heats measured on oxides' powders: 39% off on average (our mark is 25%), and 10 are too large in size; the changes between them are 59% off (mark 50%), and 26 of 33 go the right way. This missed our marks. r²SCAN+rVV10's adsorption energies of water and ammonia, with no vibrations, against 6 from thermal desorption off single faces of TiO2 and MgO: 24% off on average (our mark is 25%), and 5 are too large in size; the changes between them are 40% off (mark 50%), and 6 of 6 go the right way. This met our marks. r²SCAN+rVV10's surface energies with water, against 7 measured on powders: 62% off on average (our mark is 25%), and 0 are too large in size; the changes between them are 92% off (mark 50%), and 13 of 17 go the right way. This missed our marks. A search with twice the effort, from another seed, found a lower form, by over 0.02 J/m², in 3 of 34 films with an ending or moved ions that keep their phase. The largest gain was 0.09 J/m², or 8% of their mean surface energy. The records give the forms so found, but a film with no such start may have missed as much."], "members": [{"member": "AlN", "note": "It lies on another cut of the crystal than the one that breaks the fewest bonds, on which it ended higher or left its phase. Its cut leaves part of a rumpled layer on each face, so each of its layers here joins parts of two. Like films may lie on either cut, and a difference between them can be mainly due to that. The bare film that its change counts from lies on another cut of the crystal, so that change includes rearranging the film from one cut to the other. Some of its molecules are on no cation, and its levels depend on how those are turned, so they aren't compared.", "r²SCAN+rVV10": -1.847, "r²SCAN": -1.866, "PBEsol": -1.706, "LDA": -2.123, "one-shot HSE06": -1.585}, {"member": "GaN", "note": "It lies on another cut of the crystal than the one that breaks the fewest bonds, on which it ended higher or left its phase. Its cut leaves part of a rumpled layer on each face, so each of its layers here joins parts of two. Like films may lie on either cut, and a difference between them can be mainly due to that. The bare film that its change counts from lies on another cut of the crystal, so that change includes rearranging the film from one cut to the other. Some of its molecules are on no cation, and its levels depend on how those are turned, so they aren't compared.", "r²SCAN+rVV10": -0.944, "r²SCAN": -0.994, "PBEsol": -0.917, "LDA": -1.253, "one-shot HSE06": -0.804}, {"member": "ZnO", "note": "It lies on another cut of the crystal than the one that breaks the fewest bonds, on which it ended higher or left its phase. Its cut leaves part of a rumpled layer on each face, so each of its layers here joins parts of two. Like films may lie on either cut, and a difference between them can be mainly due to that. The bare film that its change counts from lies on another cut of the crystal, so that change includes rearranging the film from one cut to the other. Some of its molecules are on no cation, and its levels depend on how those are turned, so they aren't compared.", "r²SCAN+rVV10": -0.599, "r²SCAN": -0.611, "PBEsol": -0.671, "LDA": -1.027, "one-shot HSE06": -0.54}], "agreement": {"margin": 0.02, "all methods": {"on_each_member's_sign": {"agree": 3, "disagree": 0}, "on_each_pair's_order": {"agree": 3, "disagree": 0}}, "r²SCAN against r²SCAN+rVV10": {"on_each_member's_sign": {"agree": 3, "disagree": 0}, "on_each_pair's_order": {"agree": 3, "disagree": 0}, "mean_difference": -0.027, "mean_absolute_difference_as_percent_of_the_mean_size": 2.4, "mean_absolute_difference_in_changes_between_members_as_percent_of_their_mean_size": 3.0}, "PBEsol against r²SCAN+rVV10": {"on_each_member's_sign": {"agree": 3, "disagree": 0}, "on_each_pair's_order": {"agree": 3, "disagree": 0}, "mean_difference": 0.032, "mean_absolute_difference_as_percent_of_the_mean_size": 7.1, "mean_absolute_difference_in_changes_between_members_as_percent_of_their_mean_size": 17.1}, "LDA against r²SCAN+rVV10": {"on_each_member's_sign": {"agree": 3, "disagree": 0}, "on_each_pair's_order": {"agree": 3, "disagree": 0}, "mean_difference": -0.338, "mean_absolute_difference_as_percent_of_the_mean_size": 29.9, "mean_absolute_difference_in_changes_between_members_as_percent_of_their_mean_size": 12.2}, "one-shot HSE06 against r²SCAN+rVV10": {"on_each_member's_sign": {"agree": 3, "disagree": 0}, "on_each_pair's_order": {"agree": 3, "disagree": 0}, "mean_difference": 0.154, "mean_absolute_difference_as_percent_of_the_mean_size": 13.6, "mean_absolute_difference_in_changes_between_members_as_percent_of_their_mean_size": 16.3}}}, {"quantity": "the film's energy over the compound's usual crystal, against free H2O at 0 K, in meV per cation", "methods_and_checks": ["Single points, in VASP unless another code is named, on r²SCAN+rVV10 structures that the learned potential PET-MAD searched, at 0 K with static nuclei. One-shot HSE06 is HSE06's energy and levels on r²SCAN+rVV10's orbitals, without self-consistency. r²SCAN+rVV10's adsorption energies of water, with no vibrations, against 10 heats measured on oxides' powders: 39% off on average (our mark is 25%), and 10 are too large in size; the changes between them are 59% off (mark 50%), and 26 of 33 go the right way. This missed our marks. r²SCAN+rVV10's adsorption energies of water and ammonia, with no vibrations, against 6 from thermal desorption off single faces of TiO2 and MgO: 24% off on average (our mark is 25%), and 5 are too large in size; the changes between them are 40% off (mark 50%), and 6 of 6 go the right way. This met our marks. r²SCAN+rVV10's surface energies with water, against 7 measured on powders: 62% off on average (our mark is 25%), and 0 are too large in size; the changes between them are 92% off (mark 50%), and 13 of 17 go the right way. This missed our marks. A search with twice the effort, from another seed, found a lower form, by over 0.02 J/m², in 3 of 34 films with an ending or moved ions that keep their phase. The largest gain was 0.09 J/m², or 8% of their mean surface energy. The records give the forms so found, but a film with no such start may have missed as much."], "members": [{"member": "AlN", "note": "It lies on another cut of the crystal than the one that breaks the fewest bonds, on which it ended higher or left its phase. Its cut leaves part of a rumpled layer on each face, so each of its layers here joins parts of two. Like films may lie on either cut, and a difference between them can be mainly due to that. The bare film that its change counts from lies on another cut of the crystal, so that change includes rearranging the film from one cut to the other. Some of its molecules are on no cation, and its levels depend on how those are turned, so they aren't compared.", "r²SCAN+rVV10": -296.2, "r²SCAN": -299.3, "PBEsol": -273.5, "LDA": -340.4, "one-shot HSE06": -254.1}, {"member": "GaN", "note": "It lies on another cut of the crystal than the one that breaks the fewest bonds, on which it ended higher or left its phase. Its cut leaves part of a rumpled layer on each face, so each of its layers here joins parts of two. Like films may lie on either cut, and a difference between them can be mainly due to that. The bare film that its change counts from lies on another cut of the crystal, so that change includes rearranging the film from one cut to the other. Some of its molecules are on no cation, and its levels depend on how those are turned, so they aren't compared.", "r²SCAN+rVV10": -162.3, "r²SCAN": -170.8, "PBEsol": -157.5, "LDA": -215.4, "one-shot HSE06": -138.3}, {"member": "ZnO", "note": "It lies on another cut of the crystal than the one that breaks the fewest bonds, on which it ended higher or left its phase. Its cut leaves part of a rumpled layer on each face, so each of its layers here joins parts of two. Like films may lie on either cut, and a difference between them can be mainly due to that. The bare film that its change counts from lies on another cut of the crystal, so that change includes rearranging the film from one cut to the other. Some of its molecules are on no cation, and its levels depend on how those are turned, so they aren't compared.", "r²SCAN+rVV10": -104.7, "r²SCAN": -106.7, "PBEsol": -117.2, "LDA": -179.4, "one-shot HSE06": -94.3}], "agreement": {"margin": 3.0, "all methods": {"on_each_member's_sign": {"agree": 3, "disagree": 0}, "on_each_pair's_order": {"agree": 3, "disagree": 0}}, "r²SCAN against r²SCAN+rVV10": {"on_each_member's_sign": {"agree": 3, "disagree": 0}, "on_each_pair's_order": {"agree": 3, "disagree": 0}, "mean_difference": -4.53, "mean_absolute_difference_as_percent_of_the_mean_size": 2.4, "mean_absolute_difference_in_changes_between_members_as_percent_of_their_mean_size": 3.4}, "PBEsol against r²SCAN+rVV10": {"on_each_member's_sign": {"agree": 3, "disagree": 0}, "on_each_pair's_order": {"agree": 3, "disagree": 0}, "mean_difference": 5.0, "mean_absolute_difference_as_percent_of_the_mean_size": 7.1, "mean_absolute_difference_in_changes_between_members_as_percent_of_their_mean_size": 18.4}, "LDA against r²SCAN+rVV10": {"on_each_member's_sign": {"agree": 3, "disagree": 0}, "on_each_pair's_order": {"agree": 3, "disagree": 0}, "mean_difference": -57.3, "mean_absolute_difference_as_percent_of_the_mean_size": 30.5, "mean_absolute_difference_in_changes_between_members_as_percent_of_their_mean_size": 15.9}, "one-shot HSE06 against r²SCAN+rVV10": {"on_each_member's_sign": {"agree": 3, "disagree": 0}, "on_each_pair's_order": {"agree": 3, "disagree": 0}, "mean_difference": 25.5, "mean_absolute_difference_as_percent_of_the_mean_size": 13.6, "mean_absolute_difference_in_changes_between_members_as_percent_of_their_mean_size": 16.6}}}, {"quantity": "the energy of the change from the bare film, against free H2O at 0 K, in eV for each (H2O taken up)", "methods_and_checks": ["Single points, in VASP unless another code is named, on r²SCAN+rVV10 structures that the learned potential PET-MAD searched, at 0 K with static nuclei. One-shot HSE06 is HSE06's energy and levels on r²SCAN+rVV10's orbitals, without self-consistency. r²SCAN+rVV10's adsorption energies of water, with no vibrations, against 10 heats measured on oxides' powders: 39% off on average (our mark is 25%), and 10 are too large in size; the changes between them are 59% off (mark 50%), and 26 of 33 go the right way. This missed our marks. r²SCAN+rVV10's adsorption energies of water and ammonia, with no vibrations, against 6 from thermal desorption off single faces of TiO2 and MgO: 24% off on average (our mark is 25%), and 5 are too large in size; the changes between them are 40% off (mark 50%), and 6 of 6 go the right way. This met our marks. r²SCAN+rVV10's surface energies with water, against 7 measured on powders: 62% off on average (our mark is 25%), and 0 are too large in size; the changes between them are 92% off (mark 50%), and 13 of 17 go the right way. This missed our marks. A search with twice the effort, from another seed, found a lower form, by over 0.02 J/m², in 3 of 34 films with an ending or moved ions that keep their phase. The largest gain was 0.09 J/m², or 8% of their mean surface energy. The records give the forms so found, but a film with no such start may have missed as much."], "members": [{"member": "AlN", "note": "It lies on another cut of the crystal than the one that breaks the fewest bonds, on which it ended higher or left its phase. Its cut leaves part of a rumpled layer on each face, so each of its layers here joins parts of two. Like films may lie on either cut, and a difference between them can be mainly due to that. The bare film that its change counts from lies on another cut of the crystal, so that change includes rearranging the film from one cut to the other. Some of its molecules are on no cation, and its levels depend on how those are turned, so they aren't compared.", "r²SCAN+rVV10": -2.88, "r²SCAN": -2.767, "PBEsol": -2.604, "LDA": -2.942, "one-shot HSE06": -2.533}, {"member": "GaN", "note": "It lies on another cut of the crystal than the one that breaks the fewest bonds, on which it ended higher or left its phase. Its cut leaves part of a rumpled layer on each face, so each of its layers here joins parts of two. Like films may lie on either cut, and a difference between them can be mainly due to that. The bare film that its change counts from lies on another cut of the crystal, so that change includes rearranging the film from one cut to the other. Some of its molecules are on no cation, and its levels depend on how those are turned, so they aren't compared.", "r²SCAN+rVV10": -2.09, "r²SCAN": -1.973, "PBEsol": -1.848, "LDA": -2.179, "one-shot HSE06": -1.785}, {"member": "ZnO", "note": "It lies on another cut of the crystal than the one that breaks the fewest bonds, on which it ended higher or left its phase. Its cut leaves part of a rumpled layer on each face, so each of its layers here joins parts of two. Like films may lie on either cut, and a difference between them can be mainly due to that. The bare film that its change counts from lies on another cut of the crystal, so that change includes rearranging the film from one cut to the other. Some of its molecules are on no cation, and its levels depend on how those are turned, so they aren't compared.", "r²SCAN+rVV10": -1.322, "r²SCAN": -1.208, "PBEsol": -1.168, "LDA": -1.51, "one-shot HSE06": -1.083}], "agreement": {"margin": 0.03, "all methods": {"on_each_member's_sign": {"agree": 3, "disagree": 0}, "on_each_pair's_order": {"agree": 3, "disagree": 0}}, "r²SCAN against r²SCAN+rVV10": {"on_each_member's_sign": {"agree": 3, "disagree": 0}, "on_each_pair's_order": {"agree": 3, "disagree": 0}, "mean_difference": 0.115, "mean_absolute_difference_as_percent_of_the_mean_size": 5.5, "mean_absolute_difference_in_changes_between_members_as_percent_of_their_mean_size": 0.3}, "PBEsol against r²SCAN+rVV10": {"on_each_member's_sign": {"agree": 3, "disagree": 0}, "on_each_pair's_order": {"agree": 3, "disagree": 0}, "mean_difference": 0.224, "mean_absolute_difference_as_percent_of_the_mean_size": 10.7, "mean_absolute_difference_in_changes_between_members_as_percent_of_their_mean_size": 7.8}, "LDA against r²SCAN+rVV10": {"on_each_member's_sign": {"agree": 3, "disagree": 0}, "on_each_pair's_order": {"agree": 3, "disagree": 0}, "mean_difference": -0.113, "mean_absolute_difference_as_percent_of_the_mean_size": 5.4, "mean_absolute_difference_in_changes_between_members_as_percent_of_their_mean_size": 8.1}, "one-shot HSE06 against r²SCAN+rVV10": {"on_each_member's_sign": {"agree": 3, "disagree": 0}, "on_each_pair's_order": {"agree": 3, "disagree": 0}, "mean_difference": 0.297, "mean_absolute_difference_as_percent_of_the_mean_size": 14.2, "mean_absolute_difference_in_changes_between_members_as_percent_of_their_mean_size": 6.9}}}, {"quantity": "the mean surface stress, in N/m", "methods_and_checks": ["Single points, in VASP unless another code is named, on r²SCAN+rVV10 structures that the learned potential PET-MAD searched, at 0 K with static nuclei. One-shot HSE06 is HSE06's energy and levels on r²SCAN+rVV10's orbitals, without self-consistency. It hasn't been checked against measurements. A search with twice the effort, from another seed, found a lower form, by over 0.02 J/m², in 3 of 34 films with an ending or moved ions that keep their phase. The largest gain was 0.09 J/m², or 8% of their mean surface energy. The records give the forms so found, but a film with no such start may have missed as much."], "members": [{"member": "AlN", "note": "It lies on another cut of the crystal than the one that breaks the fewest bonds, on which it ended higher or left its phase. Its cut leaves part of a rumpled layer on each face, so each of its layers here joins parts of two. Like films may lie on either cut, and a difference between them can be mainly due to that. The bare film that its change counts from lies on another cut of the crystal, so that change includes rearranging the film from one cut to the other. Some of its molecules are on no cation, and its levels depend on how those are turned, so they aren't compared.", "r²SCAN+rVV10": 0.21}, {"member": "GaN", "note": "It lies on another cut of the crystal than the one that breaks the fewest bonds, on which it ended higher or left its phase. Its cut leaves part of a rumpled layer on each face, so each of its layers here joins parts of two. Like films may lie on either cut, and a difference between them can be mainly due to that. The bare film that its change counts from lies on another cut of the crystal, so that change includes rearranging the film from one cut to the other. Some of its molecules are on no cation, and its levels depend on how those are turned, so they aren't compared.", "r²SCAN+rVV10": 0.42}, {"member": "ZnO", "note": "It lies on another cut of the crystal than the one that breaks the fewest bonds, on which it ended higher or left its phase. Its cut leaves part of a rumpled layer on each face, so each of its layers here joins parts of two. Like films may lie on either cut, and a difference between them can be mainly due to that. The bare film that its change counts from lies on another cut of the crystal, so that change includes rearranging the film from one cut to the other. Some of its molecules are on no cation, and its levels depend on how those are turned, so they aren't compared.", "r²SCAN+rVV10": -0.58}]}, {"quantity": "the polar shift in the film's middle, as a percentage of the crystal's", "methods_and_checks": ["Single points, in VASP unless another code is named, on r²SCAN+rVV10 structures that the learned potential PET-MAD searched, at 0 K with static nuclei. One-shot HSE06 is HSE06's energy and levels on r²SCAN+rVV10's orbitals, without self-consistency. It hasn't been checked against measurements. A search with twice the effort, from another seed, found a lower form, by over 0.02 J/m², in 3 of 34 films with an ending or moved ions that keep their phase. The largest gain was 0.09 J/m², or 8% of their mean surface energy. The records give the forms so found, but a film with no such start may have missed as much. With hydrogen on the faces, the levels depend on which of several nearly tied arrangements is lowest. In 33 of our first 94 watered films with several forms, those within 0.1 eV of each other differed by over 0.5 eV in the vacuum's step, and by up to 1.9 eV, or 30% of an ionisation energy."], "members": [{"member": "AlN", "note": "It lies on another cut of the crystal than the one that breaks the fewest bonds, on which it ended higher or left its phase. Its cut leaves part of a rumpled layer on each face, so each of its layers here joins parts of two. Like films may lie on either cut, and a difference between them can be mainly due to that. The bare film that its change counts from lies on another cut of the crystal, so that change includes rearranging the film from one cut to the other. Some of its molecules are on no cation, and its levels depend on how those are turned, so they aren't compared.", "r²SCAN+rVV10": 100.0}, {"member": "GaN", "note": "It lies on another cut of the crystal than the one that breaks the fewest bonds, on which it ended higher or left its phase. Its cut leaves part of a rumpled layer on each face, so each of its layers here joins parts of two. Like films may lie on either cut, and a difference between them can be mainly due to that. The bare film that its change counts from lies on another cut of the crystal, so that change includes rearranging the film from one cut to the other. Some of its molecules are on no cation, and its levels depend on how those are turned, so they aren't compared.", "r²SCAN+rVV10": 100.0}, {"member": "ZnO", "note": "It lies on another cut of the crystal than the one that breaks the fewest bonds, on which it ended higher or left its phase. Its cut leaves part of a rumpled layer on each face, so each of its layers here joins parts of two. Like films may lie on either cut, and a difference between them can be mainly due to that. The bare film that its change counts from lies on another cut of the crystal, so that change includes rearranging the film from one cut to the other. Some of its molecules are on no cation, and its levels depend on how those are turned, so they aren't compared.", "r²SCAN+rVV10": 100.0}]}]}